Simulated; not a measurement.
{"formula": "BaClF", "space_group": "P4/nmm", "property": "sound speeds, the Debye temperature, and rough estimates of the thermal conductivity", "method": {"name": "Christoffel's equation for sound, starting from the crystal as relaxed in r²SCAN", "program": "dft", "run_in": "r²SCAN", "by_quantity": ["Debye temperature, longitudinal speed of sound, transverse speed of sound: r²SCAN, from the elastic constants"], "in_general": "The elastic constants, from strained cells in the ground state's own method, give the speeds and the Debye temperature. Cahill's model gives the conductivity of a glass, and Slack's formula a rough one for the crystal, with no scattering calculated and the anharmonicity guessed from Poisson's ratio. In our test on 51 measured crystals, with r²SCAN's elastic constants, Slack's was typically off by a factor of 2.6, either way. The ground state's own program gives the stresses. Our own scripts fit the elastic constants to them, and apply the published formulas."}, "values": {"longitudinal_sound_speed_of_a_polycrystal_in_km/s": 4.05, "shear_sound_speed_of_a_polycrystal_in_km/s": 2.14, "Debye_mean_of_the_sound_speeds_in_km/s": 2.39, "highest_sound_speed_in_any_direction_in_km/s": 4.13, "lowest_sound_speed_in_any_direction_in_km/s": 1.91, "acoustic_impedance_of_a_polycrystal_in_MRayl": 18.4, "Debye_temperature_from_the_elastic_constants_in_K": 249, "least_lattice_thermal_conductivity_at_300_K_by_Cahill's_model_in_W/(m_K)": 0.54, "lattice_thermal_conductivity_at_300_K_by_Slack's_formula_in_W/(m_K)": 2.7}, "structure": {"origin_choice": 2, "cell": {"a": 4.405, "c": 7.242}, "sites": [["Ba", "2c", 0.25, 0.25, 0.2039], ["Cl", "2c", 0.25, 0.25, 0.6495], ["F", "2a", 0.75, 0.25, 0]], "relaxed_in": "r²SCAN", "starting_structure": "a measured one from the Crystallography Open Database"}, "notes_on_the_results": {"notes": ["Sound, from the elastic constants by the DFT code's r²SCAN: in a polycrystal 4.05 km/s lengthwise and 2.14 in shear, from a bulk modulus of 46.6 GPa, a shear modulus of 20.8 GPa and a density of 4.53 g/cm³. Its acoustic impedance is 18.4 MRayl.", "The three waves' speeds in km/s are 4.12, 2.32 and 2.16 along a; 3.79, 2.16 and 2.16 along c. Over all directions they range from 1.91 to 4.13.", "Debye temperature: 249 K, from a mean speed of 2.39 km/s, which is over the single crystal's directions and weights the slowest waves most.", "Cahill's model gives 0.54 W/(m K) at 300 K for the conductivity that its lattice would have as a glass, which is roughly the least that it could have.", "Slack's formula gives 2.7 W/(m K) at 300 K, for 6 atoms in the primitive cell and a Grüneisen parameter of 1.81, which is only guessed from Poisson's ratio, 0.31. No scattering of phonons was calculated."]}, "run_times": {"this_calculation": ["r²SCAN relaxation in a fixed cell for the elastic constants, 4 runs (6 atoms, 128 k-points): from 10 s (1 step) to 38 s (5 steps) on 4 vCPUs, summing to 83 s.", "r²SCAN relaxation in a fixed cell for the elastic constants (6 atoms, 128 k-points, 4 steps): 4 s on one H100 GPU.", "Together these used 5.5 vCPU-minutes and 4 s of an H100."]}}